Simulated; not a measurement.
{"film": "amorphous In–Ga–Zn oxide (In:Ga:Zn = 4:2:3)", "defect": "a proton", "series": "Protons in whole cells of amorphous In–Ga–Zn oxides, from film to film", "method": "Plane-wave PAW DFT in our DFT code, at the one k-point (¼, ¼, ¼) and at the film's own fixed lattice. r²SCAN found the structures, with the middle of a smooth cutoff at 330 eV in the searches and then at 540 eV. HSE06, DD-PBE0 and HISS are single points at those structures, at 510 eV. DD-PBE0 has 1/ε∞ = 0.267 of exact exchange, by the film's calculated ε∞, and HISS is a double range-separated hybrid. An even number of electrons was relaxed without spin, and then tested for a lower magnetic state in r²SCAN, but not in the hybrids. \"HSE06, relaxed\" has each structure converged again in HSE06. The search alone was at the k-point (½, ½, ½). A site is named by the metals about its O in the perfect film. The proton was relaxed from three starts on every O, and from more on the lower ones, with no anneal of the film. The hydride was relaxed in holes throughout the cell, and again about the lowest. A minimum or a hop wasn't kept if its atoms that move over 0.5 Å are 20 or more, and form a chain across the cell, and so join their own images. A glass can relax for good when it's disturbed. So at low or limiting minima the defect was undone and the film relaxed, and any gain of over 0.05 eV was added back there, and at each minimum that is nearer to that film than to the first. That test can miss a gain, so a low site may still owe some of its depth to one. It can also find a gain that a form hadn't taken, which puts that form too high. At −1, H was also searched throughout the cell as a hydroxyl beside two electrons that metals trap, mostly by drawing two metals together as the O between them made way. That search was at (¼, ¼, ¼), and passed over any form whose undoing left the glass itself lower. Each such form has its own correction for images. It had no hops, so how fast it arises is unknown. Hops between those minima were then tried in rounds, the likeliest to carry the flow first, by nudged elastic bands or from guessed saddles, and each saddle was converged and relaxed down both sides. It gets the lesser of their gains, and lies no lower than either. A converged elastic band also joins its own ends, at its top, and a low one that failed to was run longer, with twice the images. A band can step over a narrow saddle or a gain, or pass through a minimum or a hop that spans the cell, and so may join its ends too low. The search paired only minima whose O lie within 3.5 Å in the perfect film, and tried at most two hops between two O. But the film can shift two O together, so a last stage also allowed pairs whose O lie further apart, and any hop that was guessed to be low. It tried those that were likely to lower the way across, in up to six rounds. The long-range barrier is the top of the lowest way that was found from a site to its own periodic image, over the cell's lowest site, without the zero-point energy. The diffusivity D is that of one defect in equilibrium on the whole periodic network, as the mean of three axes. The search aims at the lowest way in any direction, so D is often that of one channel, which repeats from cell to cell. Rates are from harmonic transition-state theory with quantum modes and no thermal expansion, times Skodje and Truhlar's tunnelling factor for a parabolic barrier. A prefactor is one saddle's rate divided by exp(−barrier/kT), so it includes the zero-point energy, which the barrier leaves out. Every method's rate has r²SCAN's prefactor, in which any other mode within 15 cm⁻¹ of zero counts as 15. The modes are the whole cell's, at the search's settings. A site's share of the time includes its vibrations' free energy, and a rate from the lowest site counts only for that site's share. Only the sites and saddles that matter most were converged at 540 eV, and have their own hybrids and modes. The rest keep the search's energies, moved as those moved on average, though a hybrid can reorder them by a few tenths of an eV. A linear fit of ours, of the hybrids' energies to interatomic distances, then picked any further minima of charge +1 that a hybrid might put under the lowest, and up to three of those were converged too. One was passed over if it lay in another relaxed film, or if its own or a neighbour's undoing showed a gain in r²SCAN, or by that fit one of over half its depth in a hybrid. No value is the fit's. It also picked saddles to converge, where their assumed heights made a hybrid's way across seem too low or too high. A step's free energy is never taken as lower than that of either end. Where unconverged minima more than halved D in that way, the weightiest were converged too. A missed hop would make D too low, and a missed deeper site too high. A real film also has rarer and deeper sites than one cell, and other defects that trap, so fewer defects should move more slowly there. A formation energy has the Fermi level at the same method's conduction edge, with the atoms at rest, counts O from ½O₂ and H from ½H₂, and has Kumagai and Oba's correction for a charge's images, as the mean over the cell's converged structures at that charge. The level is the Fermi level at which the lowest forms that were found at the two charges tie, wherever they lie in the cell. It's counted from that edge, so one in the gap is negative. D at the edge is for the Fermi level at the conduction edge, if the proton freely becomes the cell's lowest hydride or, where that was searched, its lowest hydroxyl beside two trapped electrons, which are assumed not to move. It counts H's own three modes in each. A hydride can in fact hop, which may raise it by several decades where the (+1/−1) level is in the gap, while a lower form at −1 would lower it. In, Ga and Zn count as bonded to O within 2.65, 2.35 and 2.5 Å, and to H within 2.45, 2.2 and 2.25. A bond to O is broken or made if it passes that by 0.15 Å on both sides.", "film's_making": "The film is modelled by 6 cubic, periodic and stoichiometric cells of 168 atoms, with no surface and no hydrogen of their own. A learned potential cooled each from a melt, at 10 K/ps from 1,900 to 700 K, at no pressure. 2 more of this film's cells were dropped for beginning to crystallise. r²SCAN relaxed the cells to zero pressure, though a cube keeps a shear stress of about 1 GPa, and aged them: it put a vacancy (neutral, and +2) or a proton at each O, or a hydride beside each metal atom, relaxed, undid that and relaxed again, and kept any form that was over 0.04 eV lower with no O–O or metal–metal bond. A wider search can still find lower ones. A sputtered or ALD film isn't made so, and its structure may differ.", "known_errors": "In six cells of different compositions, r²SCAN's search went on with more starts at every O and about 70% more hops, but within its limits on which minima it pairs. That moved the barrier by at most 0.04 eV (3%), and D at 300 °C by at most 0.4 of a decade. An anneal by a learned potential, of 32 ps at up to 900 K, then led to a deeper site in two, by 0.12 and 0.18 eV (9 and 15% of the barrier, and about a decade in D), or in all six, by up to 0.5, if changes that span the cell count. In 14 cells the lowest site and the two weightiest saddles were converged again in a cell eight times as large, in r²SCAN at the lower cutoff and with no new search. The heights of 27 saddles moved by 0.12 eV (root mean square; 9% of the mean barrier), and by up to 0.3, while 1 didn't converge. None of those cells was of lowered density. Some of a site's depth in a hybrid may be a gain of the film's that r²SCAN lacks. The remaining tests were of single hops in such films. At the full cutoff and with opposite finite differences, 12 hops' r²SCAN prefactors moved by 0.08 of a decade (root mean square; 20%), but the harmonic approximation itself wasn't tested. At the same structures, 31 r²SCAN barriers differed in VASP by 0.05 eV (root mean square; 6%). Against the RPA at the same structures, 36 barriers of defects with H were on average 12% lower in r²SCAN, and 7 to 8% in HSE06 and DD-PBE0, while HISS's scattered by 12%. For 24 of bare vacancies, the root mean square difference was 5% in HSE06 and DD-PBE0, 10% in r²SCAN and 14% in HISS.", "lab_check": "For H⁺ in crystalline In₂O₃, HSE06's diffusivity at 450 °C was 6 times the measured one, within our bar of 30 times, but its activation energy was 44% (0.21 eV) too high, which misses our bar of 25%. In amorphous InGaZnO₄, HSE06's diffusivity (a geometric mean of eight cells) was off from four measured ones by a factor of 12 (from the logarithms' root mean square), within the bar of 30, being about 12 times too low at 100 °C and 19 times too high at 400. Its activation energy was 54% (0.44 eV) over the slope through those four, which misses the bar of 25%, and the other methods' were 46 to 68% over. The search was widened after the first comparison, in which HSE06 had a factor of 14 and 61%. The four are from one study, by way of a later paper's figure, of films rich in H whose ratio we took to be 1:1:1, and don't lie on one line: deuterium's slope up to 200 °C is 0.89 eV, and H's from 300 °C is 1.29. In crystalline ZnO, where we set no bar as measured slopes disagree, HSE06's diffusivity at 300 °C was about 85 times two measured ones, which traps may lower. Models of films' anneals and transistors' drift that were built on like calculations have missed their tests against measurements.", "cell": {"name": "cell 5", "atoms": "In32 Ga16 Zn24 O96", "side_Å": 12.91, "film's_density_g/cm³": 6.04, "defects_per_cm³": "5e+20"}, "search": "432 relaxations and 365 tried hops (5 of them in the last stage) gave 307 minima and 286 saddles that were kept. Of those, 3 sites and 16 tops were converged at 540 eV and kept, which in r²SCAN at 300 °C have 99% of the defect's time and 79% of the resistance. The main ones are given.", "lowest_sites": [{"site": "O 82 (In2Zn)", "hydrogen": [{"nearest_O_Å": 1.001, "next_O_Å": 1.68, "between_those_O_Å": 2.67, "nearest_O's_metals": "Zn at 2.00 Å (4 O), In at 2.18 Å (6 O), In at 2.36 Å (6 O)", "Bader_charge_e": 0.61}], "film's_change": {"furthest_move": "O by 0.47 Å"}, "over_the_lowest_eV": {"r²SCAN": 0.0, "HSE06": 0.0, "DD-PBE0": 0.0, "HISS": 0.0, "HSE06, relaxed": 0.0}, "share_of_the_defect's_time_in_r²SCAN": {"100 °C": "88%", "400 °C": "63%"}}, {"site": "O 82 (In2Zn)", "hydrogen": [{"nearest_O_Å": 0.979, "next_O_Å": 1.89, "between_those_O_Å": 2.62, "nearest_O's_metals": "Zn at 2.02 Å (4 O), In at 2.30 Å (6 O), In at 2.36 Å (6 O)", "Bader_charge_e": 0.6}], "film's_change": {"furthest_move": "O by 0.23 Å"}, "over_the_lowest_eV": {"r²SCAN": 0.08, "HSE06": 0.09, "DD-PBE0": 0.09, "HISS": 0.1, "HSE06, relaxed": 0.09}, "share_of_the_defect's_time_in_r²SCAN": {"100 °C": "12%", "400 °C": "33%"}}], "lowest_way_across_in_r²SCAN": {"steps": 12, "sites": "O 78 (InGaZn2), O 134 (In2Zn2), O 154 (InGaZn), O 151 (In2Zn), O 109 (GaZn2), O 78 (InGaZn2)"}, "limiting_steps": [{"step": "the proton moves to another O", "top": "a saddle", "sites": ["GaZn2", "InGaZn2"], "H_moves_Å": 1.94, "film's_change": {"furthest_move": "O by 0.89 Å", "move_over_0.5_Å": "3 O", "bonds_broken": "1 In–O"}, "hydrogen": [{"nearest_O_Å": 1.24, "next_O_Å": 1.26, "between_those_O_Å": 2.46, "nearest_O's_metals": "Ga at 1.91 Å (4 O), Zn at 1.98 Å (4 O), Zn at 2.13 Å (4 O)", "Bader_charge_e": 0.62}], "atoms_within_3.5_Å_of_the_moving_H_xyz": "H 0.00 0.00 0.00; O 0.60 0.68 0.84; O -0.75 -0.87 -0.52; Zn -2.32 0.06 0.41; Zn 0.21 -2.34 0.39; Ga 0.14 -0.32 2.40; Zn -0.30 2.61 0.68; O -1.65 -0.42 2.26; Zn 2.33 1.58 0.47; O -2.12 2.01 0.64; O 0.87 -1.96 2.14; O -0.69 2.13 -2.16; Ga -1.76 -1.51 -2.08; O 0.94 -0.15 -3.21; O 1.21 3.18 -0.40; O 3.40 0.13 -0.44; Zn 2.51 0.38 -2.32", "imaginary_wavenumber_cm⁻¹": 1147, "over_the_lowest_site_eV": {"r²SCAN": 1.5, "HSE06": 1.54, "DD-PBE0": 1.56, "HISS": 1.68, "HSE06, relaxed": 1.54}, "prefactor_from_r²SCAN's_lowest_site_THz": {"100 °C": 1600.0, "200 °C": 550.0, "300 °C": 290.0, "400 °C": 200.0}, "share_of_the_network's_resistance_in_r²SCAN": {"100 °C": "55%", "400 °C": "16%"}, "sets_the_barrier_in": ["r²SCAN", "HSE06", "DD-PBE0", "HSE06, relaxed"]}, {"step": "the proton turns on its O", "top": "a saddle", "sites": ["In2Zn2"], "H_moves_Å": 2.31, "film's_change": {"furthest_move": "O by 1.23 Å", "move_over_0.5_Å": "1 O and 1 Zn", "bonds_broken": "1 Zn–O", "bonds_made": "1 In–O and 1 Zn–O"}, "hydrogen": [{"nearest_O_Å": 0.966, "next_O_Å": 2.41, "between_those_O_Å": 2.76, "nearest_O's_metals": "Zn at 1.91 Å (5 O), In at 2.08 Å (6 O)", "Bader_charge_e": 0.55}], "atoms_within_3.5_Å_of_the_moving_H_xyz": "H 0.00 0.00 0.00; O 0.63 0.20 0.71; Zn -0.06 -1.98 -1.11; Zn -0.50 1.21 1.85; O 1.49 -0.93 -1.66; In 2.34 0.68 -0.37; O -1.66 2.16 0.44; O -1.41 -0.56 2.45; O -1.89 0.37 -2.15; O -1.92 -2.09 -0.68; O 1.05 -2.80 0.44; Ga -2.72 1.28 -0.79; O 1.86 2.65 -1.25; In -2.74 -1.69 1.29", "imaginary_wavenumber_cm⁻¹": 169, "over_the_lowest_site_eV": {"r²SCAN": 1.36, "HSE06": 1.37, "DD-PBE0": 1.37, "HISS": 1.39, "HSE06, relaxed": 1.37}, "prefactor_from_r²SCAN's_lowest_site_THz": {"100 °C": 58.0, "200 °C": 62.0, "300 °C": 66.0, "400 °C": 70.0}, "share_of_the_network's_resistance_in_r²SCAN": {"100 °C": "21%", "400 °C": "8%"}}, {"step": "the proton moves to another O", "top": "a saddle", "sites": ["InGaZn", "In3Zn"], "H_moves_Å": 1.7, "film's_change": {"furthest_move": "O by 0.60 Å", "move_over_0.5_Å": "1 O and 1 Zn", "bonds_broken": "1 Zn–O"}, "hydrogen": [{"nearest_O_Å": 1.231, "next_O_Å": 1.26, "between_those_O_Å": 2.46, "nearest_O's_metals": "Zn at 2.03 Å (4 O), Ga at 2.15 Å (5 O), In at 2.16 Å (6 O)", "Bader_charge_e": 0.59}], "atoms_within_3.5_Å_of_the_moving_H_xyz": "H 0.00 0.00 0.00; O 0.99 -0.04 0.73; O -1.18 -0.17 -0.41; In -0.70 0.06 2.06; Zn 1.80 -1.31 -0.64; Zn -0.89 -0.48 -2.35; Zn 1.40 1.69 -1.85; O 0.23 2.84 -0.82; O 2.74 0.40 -1.10; In -1.85 -2.34 -0.29; O 0.96 -1.53 -2.44; O -1.38 -2.05 1.79; Ga 2.96 0.81 0.84; O 0.02 2.06 2.46; O 0.08 0.95 -3.13; Zn 0.93 2.96 1.05; O -0.02 -3.33 -0.56; Zn -1.65 2.76 -1.14; O -2.71 0.65 2.01; In -3.47 0.34 0.11", "imaginary_wavenumber_cm⁻¹": 1181, "over_the_lowest_site_eV": {"r²SCAN": 1.65, "HSE06": 1.66, "DD-PBE0": 1.67, "HISS": 1.72, "HSE06, relaxed": 1.65}, "prefactor_from_r²SCAN's_lowest_site_THz": {"100 °C": 11000.0, "200 °C": 3500.0, "300 °C": 1900.0, "400 °C": 1300.0}, "share_of_the_network's_resistance_in_r²SCAN": {"100 °C": "5%", "400 °C": "17%"}}, {"step": "the proton turns on its O", "top": "a saddle", "sites": ["InGaZn"], "H_moves_Å": 2.41, "film's_change": {"furthest_move": "O by 0.40 Å", "bonds_broken": "1 In–O", "bonds_made": "1 Ga–O"}, "hydrogen": [{"nearest_O_Å": 0.965, "next_O_Å": 2.26, "between_those_O_Å": 2.98, "nearest_O's_metals": "Ga at 1.89 Å (4 O), In at 2.14 Å (5 O)", "Bader_charge_e": 0.53}], "atoms_within_3.5_Å_of_the_moving_H_xyz": "H 0.00 0.00 0.00; O -0.08 -0.34 0.90; Zn -1.14 0.24 -1.49; Ga 1.78 -0.30 1.26; O 0.22 -1.08 -1.98; O -0.71 2.01 -0.81; O 2.25 1.22 0.34; In -1.28 -2.11 0.88; O -2.43 -0.89 -0.49; Zn 1.49 -2.20 -1.08; Zn 1.09 2.66 -0.59; O 2.29 -1.92 0.65; In -1.67 2.43 1.16; O 1.53 0.11 3.04; O -1.46 1.15 2.96", "imaginary_wavenumber_cm⁻¹": 424, "over_the_lowest_site_eV": {"r²SCAN": 1.54, "HSE06": 1.57, "DD-PBE0": 1.58, "HISS": 1.59, "HSE06, relaxed": 1.57}, "prefactor_from_r²SCAN's_lowest_site_THz": {"100 °C": 19.0, "200 °C": 20.0, "300 °C": 21.0, "400 °C": 22.0}, "share_of_the_network's_resistance_in_r²SCAN": {"100 °C": "0%", "400 °C": "0%"}, "sets_the_barrier_in": ["HISS"]}], "long-range_barrier_eV": {"r²SCAN": 1.5, "HSE06": 1.54, "DD-PBE0": 1.56, "HISS": 1.59, "HSE06, relaxed": 1.54}, "its_range_across_methods": {"eV": 0.09, "percent_of_their_mean": 6}, "that_barrier_plus_the_lowest_site's_formation_energy_eV": {"r²SCAN": -0.02, "HSE06": 0.19, "DD-PBE0": 0.57, "HISS": 0.61, "HSE06, relaxed": 0.22}, "level_(+1/−1)_between_the_lowest_forms,_with_H⁻_alone_at_−1,_from_the_conduction_edge_eV": {"r²SCAN": 1.28, "HSE06": 1.13, "DD-PBE0": 0.76, "HISS": 0.73, "HSE06, relaxed": 1.1}, "that_level_with_the_lower_of_H⁻_and_a_hydroxyl_beside_two_trapped_electrons_eV": {"r²SCAN": 1.05, "HSE06": 0.86, "DD-PBE0": 0.52, "HISS": 0.59, "HSE06, relaxed": 0.83}, "methods_agree_on_that_one's_sign": true, "note_on_it": "In r²SCAN and HSE06 it rests on a shallow trap, whose electrons the band may take in a larger cell.", "diffusivity": {"100 °C": {"log10_of_D_in_cm²/s": {"r²SCAN": -19.4, "HSE06": -19.8, "DD-PBE0": -20.0, "HISS": -20.9, "HSE06, relaxed": -19.8}, "range_in_decades": 1.4, "log10_of_D_at_the_edge": "the same", "proton's_over_deuteron's_in_r²SCAN": 3.5}, "200 °C": {"log10_of_D_in_cm²/s": {"r²SCAN": -15.5, "HSE06": -15.8, "DD-PBE0": -15.9, "HISS": -16.5, "HSE06, relaxed": -15.8}, "range_in_decades": 0.9, "log10_of_D_at_the_edge": "the same", "proton's_over_deuteron's_in_r²SCAN": 2.4}, "300 °C": {"log10_of_D_in_cm²/s": {"r²SCAN": -12.9, "HSE06": -13.1, "DD-PBE0": -13.2, "HISS": -13.6, "HSE06, relaxed": -13.1}, "range_in_decades": 0.7, "log10_of_D_at_the_edge": "the same", "proton's_over_deuteron's_in_r²SCAN": 1.9}, "400 °C": {"log10_of_D_in_cm²/s": {"r²SCAN": -11.1, "HSE06": -11.2, "DD-PBE0": -11.3, "HISS": -11.6, "HSE06, relaxed": -11.2}, "range_in_decades": 0.5, "log10_of_D_at_the_edge": "the same", "proton's_over_deuteron's_in_r²SCAN": 1.7}}, "Arrhenius_fit_of_D": {"activation_energy_eV": {"r²SCAN": 1.39, "HSE06": 1.43, "DD-PBE0": 1.45, "HISS": 1.54, "HSE06, relaxed": 1.43}, "log10_of_D0_in_cm²/s": {"r²SCAN": -0.7, "HSE06": -0.5, "DD-PBE0": -0.4, "HISS": -0.1, "HSE06, relaxed": -0.5}}, "notes": ["The defect was undone at 55 minima of charge +1, and the film gained under 0.05 eV at each.", "At 1 of these sites and saddles the modes failed, or didn't suit a minimum or a saddle, so the others' stand in."], "run_times": ["rough r²SCAN relaxations of a search, in our DFT code, 61 runs (168 atoms): 48 to 181 s each on 4 vCPUs (AMD EPYC, Intel Xeon).", "rough r²SCAN searches for saddles, from guesses or nudged elastic bands, with their descents, in our DFT code, 120 runs (169 atoms): 635 to 3,936 s each on 4 vCPUs (AMD EPYC, Intel Xeon).", "rough r²SCAN searches for saddles, from guesses or nudged elastic bands, with their descents, in our DFT code, 5 runs (169 atoms): 120 to 257 s each on 8 vCPUs (AMD EPYC).", "r²SCAN relaxation and single point, in our DFT code, 3 runs (169 atoms): 13 to 22 s each on one H200.", "single points in HSE06, DD-PBE0, HISS, with the search for lower states, in our DFT code, 14 runs (169 atoms): 38 to 78 s each on one H200.", "HSE06 relaxation and single point, in our DFT code, 3 runs (169 atoms): 21 to 33 s each on one H200.", "the whole cell's rough r²SCAN force constants, by finite differences, in our DFT code, 14 runs (169 atoms): 119 to 175 s each on one H200.", "r²SCAN saddle search and single point, in our DFT code, 11 runs (169 atoms): 13 to 23 s each on one H200.", "HSE06 saddle search and single point, in our DFT code, 11 runs (169 atoms): 28 to 46 s each on one H200.", "the molecule H₂ in each method, in our DFT code (2 atoms): 179 s on 8 vCPUs (AMD EPYC).", "r²SCAN saddle search and single point, in our DFT code, 5 runs (169 atoms): 246 to 527 s each on 8 vCPUs (AMD EPYC, Intel Xeon).", "single points in HSE06, DD-PBE0, HISS, with the search for lower states, in our DFT code, 5 runs (169 atoms): 39 to 50 s each on one H100.", "HSE06 saddle search and single point, in our DFT code, 5 runs (169 atoms): 28 to 38 s each on one H100.", "the whole cell's rough r²SCAN force constants, by finite differences, in our DFT code, 5 runs (169 atoms): 130 to 183 s each on one H100."]}